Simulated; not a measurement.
{"fragment": "Al(hfac)(CH3)2", "formula": "AlC7H7O2F6", "abbreviations": {"hfac": "hexafluoroacetylacetonate, C5HO2F6"}, "face": "Rh(211)", "about": "Part of a network of reactions for the thermal atomic layer deposition of Rh on itself. The slab was cut from the crystal at rev-vdW-DF2's lattice (a = 3.811 Å), and is 8.4 Å thick, with its lowest 50% of atoms held. It has (111) terraces three atoms wide, between (100) steps. In rev-vdW-DF2's tests of this slab with Cl, CO and an adatom, a finer k-mesh than the energies' moved an energy of adsorption by up to 0.02 eV (1.3%), a wider cell (where the site was the same) by 0.006 eV (0.4%), and more held layers by 0.03 eV (1.7%), where the percentages are of those energies' mean size. The clean slab has no moment in rev-vdW-DF2, but r²SCAN+rVV10 has a magnetic state that is 2 meV an atom lower, which isn't used.", "method": "Plane-wave PAW DFT. rev-vdW-DF2 made the structures and vibrations, from starts that learned potentials proposed, and r²SCAN+rVV10, optB88-vdW and RPBE are single points on those structures. optB88-vdW is close kin to rev-vdW-DF2, so their agreement shows little, and RPBE has no dispersion, so it binds large fragments too weakly. A star marks what is adsorbed. Each fragment is alone in its cell on a clean face, where a film that grows is crowded and rough. Energies are electronic, with no zero-point energy unless they say so. The slab is Rh120, with its lowest 60 atoms held, in a cell of 1.78 nm² by 27.5 Å, with a dipole correction. Its k-mesh is 2×2 shifted for structures and 2×2 shifted for energies, which are extrapolated from a Gaussian smearing of 0.2 eV. Each energy had a search for lower electronic states. rev-vdW-DF2's also tested for a magnet, and the other methods have spin only where it found one. Free molecules and solids were relaxed in rev-vdW-DF2 too, in cells and meshes of their own, and each method has one cutoff for them and the slab. Atoms count as bonded within 1.22 times the sum of their covalent radii plus 0.1 Å, and hollows of different stacking aren't told apart. Wavenumbers are with the slab held still, so by the reduced mass the stretch of a bond to one of its atoms is too low, by up to about half where that atom is much the lighter.", "search": "The learned potential PET-MAD relaxed 112 starts, which were made by docking it at random sites. It then tried 96 changes to the lowest. Another learned potential relaxed 144 more starts. DFT relaxed 5 of the proposed structures. Its state came from none of those searches' starts, but from a second search or a saddle's descent.", "known_errors": ["Against 9 binding energies of H, O and small molecules on Ru, Rh and Ir, derived from measurements, the mean absolute error was 0.33 eV (29% of the mean size) in rev-vdW-DF2, 0.49 (43%) in r²SCAN+rVV10, 0.33 (29%) in optB88-vdW and 0.29 (25%) in RPBE. In rev-vdW-DF2, all of them were too strong. RPBE's error is mostly that of NH₃ and two alkanes, which it binds too weakly or not at all. In rev-vdW-DF2, 7 differences between them of over 0.2 eV (0.61 on average) were 25% off, and 100% had the right sign. So rev-vdW-DF2 missed our pass mark (0.2 eV and 25%, with differences under 50% off and 85% right in sign). Trends between faces are barely tested. No measured case had a halogen, a precursor or a large ligand, or was on Mo or a compound.", "In all 26 whole reactions that were checked against tabulated enthalpies (of metal halides, carbonyls and RuO₄), all four methods put the way from the gaseous precursor to the film too far uphill, by a mean 1.6 to 1.9 eV a molecule (47% to 57% of the mean size). Their spread doesn't show this error, and how it's shared among the steps is unknown.", "A random 75 early fragments were searched again, about three times as hard and from another seed. In rev-vdW-DF2 that found a state over 0.1 eV lower (3% of a mean formation energy) in 6 of them, by at most 0.8 eV. The larger ones among them had had about 50 to 65 starts on PET-MAD, where later ones have 112."], "first_starts_that_became_something_else_on_PET-MAD": {"Al(hfac)(CH3)* + CH3*": 73, "Al(CF3C(O)CC(CF3)O)(CH3)2* + H*": 2, "Al(hfac)* + 2 CH3*": 2, "Al(CF3CCHC(CF3)(O)O)(CH3)* + CH3*": 1, "others": 4}, "adsorption_energy_eV": {"reaction": "Al(hfac)(CH3)2(g) → Al(hfac)(CH3)2*", "rev-vdW-DF2": -2.69, "r²SCAN+rVV10": -3.46, "optB88-vdW": -2.59, "RPBE": -0.08, "range": "3.38 eV, 153% of their mean size (0.87 eV without RPBE)", "signs": "agree"}, "formation_energy_eV": {"reaction": "Al(solid) + 7 CH4(g) + 2 H2O(g) + 6 HF(g) → Al(hfac)(CH3)2* + 15.5 H2(g)", "rev-vdW-DF2": 6.47, "r²SCAN+rVV10": 6.5, "optB88-vdW": 6.08, "RPBE": 10.97, "range": "4.89 eV, 65% of their mean size (0.42 eV without RPBE)", "signs": "agree"}, "desorption": {"about": "Whole, by detailed balance with an ideal gas, assuming that every collision sticks with no barrier, on 15 sites a nm². It may react sooner. The adsorbate's atoms vibrate harmonically on a rigid slab, with imaginary modes and those under 50 cm⁻¹ raised to that, which understates the entropy of what is loosely bound.", "°C": [200, 300, 400], "rev-vdW-DF2_zero_point_change_on_adsorbing_eV": -0.1, "free_energy_of_adsorption_at_10_Pa_eV": {"rev-vdW-DF2": [-1.2, -0.88, -0.56], "r²SCAN+rVV10": [-1.97, -1.65, -1.33], "optB88-vdW": [-1.09, -0.77, -0.45]}, "log10_rate_constant_per_s": {"rev-vdW-DF2": [-9.1, -4.1, -0.6], "r²SCAN+rVV10": [-17.3, -10.8, -6.3], "optB88-vdW": [-8.0, -3.1, 0.2], "range": [9.3, 7.7, 6.5]}, "unbound_at_this_structure_or_too_weakly_bound_for_a_rate_in": ["RPBE"]}, "in_rev-vdW-DF2": {"bonded": "Al to 5 Rh; C to 1 Rh (×5); O to 1 Rh (×2)", "bonds_to_the_slab_Å": {"Al1–Rh(s)": [2.52, 2.54, 2.56, 2.6, 2.75], "C2–Rh(s)": [2.15], "C6–Rh(s)": [2.14], "O10–Rh(s)": [2.12], "C11–Rh(s)": [2.24], "C12–Rh(s)": [2.16], "C14–Rh(s)": [2.17], "O15–Rh(s)": [2.19]}, "own_bonds_Å": {"Al1–C2": 2.32, "Al1–C6": 2.34, "O10–C11": 1.31, "C11–C12": 1.43, "C12–C14": 1.5, "Al1–O15": 1.83, "C14–O15": 1.41, "C14–C16": 1.53, "C16–F17": 1.37, "C16–F18": 1.36, "C16–F19": 1.34, "C11–C20": 1.53, "C20–F21": 1.36, "C20–F22": 1.36, "C20–F23": 1.35}, "bader_charge_e": 0.08, "bader_charges_e": {"Al1": 2.21, "C2": -0.4, "C6": -0.38, "O10": -0.99, "C11": 0.65, "C12": -0.09, "C14": 0.45, "O15": -1.25, "C16": 1.73, "F17": -0.62, "F18": -0.64, "F19": -0.63, "C20": 1.75, "F21": -0.64, "F22": -0.61, "F23": -0.64}, "work_function_eV": {"clean": 5.14, "with_it": 5.16}, "d_band_centre_of_the_bonded_atoms_when_clean_eV": -1.72, "largest_move_of_a_slab_atom_Å": 0.3, "wavenumbers_cm-1": "46 50 52 55 63 68 87 107 120 122 147 162 169 177 191 197 210 226 242 255 274 288 333 354 360 417 424 428 441 464 495 506 543 583 609 619 635 640 656 664 674 706 755 817 857 957 1030 1047 1053 1063 1100 1123 1186 1193 1198 1210 1296 1342 1359 1390 1394 1416 2808 2830 2942 2943 3010 3014 3039", "poses_and_their_eV_above_it_on_the_structures_mesh": [["Al to 5 Rh; C to 1 Rh (×5); O to 1 Rh (×2)", 0.0], ["C to 1 Rh (×3); C to 2 Rh", 0.23], ["C to 1 Rh (×3); O to 1 Rh; C to 2 Rh", 0.26]], "structure_Å": "Al1 0.00 0.00 0.75; C2 -0.64 -1.85 2.00; H3 0.13 -1.19 2.47; H4 -1.50 -1.83 2.68; H5 -0.15 -2.83 2.00; C6 -1.44 1.33 2.03; H7 -0.53 0.98 2.56; H8 -2.28 0.97 2.64; H9 -1.36 2.43 2.07; O10 5.56 1.70 1.55; C11 5.29 0.48 1.98; C12 3.95 0.00 2.03; H13 3.69 -0.89 2.61; C14 2.87 1.01 1.76; O15 1.69 0.36 1.36; C16 2.51 1.93 2.93; F17 1.97 1.20 3.95; F18 1.57 2.85 2.59; F19 3.57 2.59 3.44; C20 6.40 -0.17 2.80; F21 6.18 -1.50 2.98; F22 6.45 0.39 4.04; F23 7.62 -0.02 2.24; Rh(s) -0.14 1.30 -1.42; Rh(s) 0.42 -1.40 -1.40; Rh(s) 2.27 0.37 -0.75; Rh(s) -2.27 0.87 0.11; Rh(s) -1.69 -1.83 0.12; Rh(s) 3.95 2.12 0.24; Rh(s) 4.71 -0.55 0.09"}, "doubts": ["Some of these results are doubtful; see the notes after them."], "notes_on_the_results": {"doubts": ["In DFT 1 of its 5 starts didn't stay whole, and the lowest of those became Al(hfac)(CH3)* + CH3*, so this minimum may be a high and short-lived one, whose energy is no guide to how strongly the face binds it."]}, "run_times": ["a search for a fragment's poses with the learned potential PET-MAD (143 atoms): 1,756 s on 16 vCPUs (AMD EPYC).", "relaxations with a learned potential, and not DFT (143 atoms): 27 s on one shared H100.", "rev-vdW-DF2 relaxation of a slab, 6 runs (120 to 143 atoms): 124 to 3,376 s each on 16 vCPUs (AMD EPYC, Intel Xeon).", "rev-vdW-DF2 single point on a slab, with a search for lower electronic states, 3 runs (120 to 143 atoms): 92 to 1,258 s each on 16 vCPUs (AMD EPYC, Intel Xeon).", "r²SCAN+rVV10 single point on a slab, with a search for lower electronic states, 2 runs (120 to 143 atoms): 231 to 429 s each on 16 vCPUs (AMD EPYC).", "optB88-vdW single point on a slab, with a search for lower electronic states, 2 runs (120 to 143 atoms): 150 to 159 s each on 16 vCPUs (AMD EPYC).", "RPBE single point on a slab, with a search for lower electronic states, 2 runs (120 to 143 atoms): 76 to 133 s each on 16 vCPUs (AMD EPYC).", "rev-vdW-DF2 force constants of an adsorbate by finite differences in the DFT code, 4 runs (143 atoms): 2,003 to 3,147 s each on 16 vCPUs (AMD EPYC)."]}